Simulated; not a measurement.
{"formula": "Sr5Pb3ZnO12", "space_group": "P-62m", "property": "Bader charges", "method": {"name": "r²SCAN, with Bader's analysis of the density", "program": "our DFT code", "known_error": "In our tests on over 100 crystals, our DFT code's and VASP's mean charges of an element differed by 0.01 e in the median, and by about 0.3 e at most, in perchlorates, where our DFT code's match a calculation with all the electrons."}, "notes": ["A Bader charge is not an oxidation state: in a salt it's usually smaller, and in an alloy it also counts how the atoms share the space.", "Our own script averages the atoms' charges, and gives any maximum of the density on a bond between two like atoms of a non-metal or metalloid to those atoms.", "The values leave out spin–orbit coupling.", "The remaining notes are on the crystal's structure and ground state.", "The gap of an oxide of Zn, Cd, In or tetravalent Sn in r²SCAN is often half the real one."], "structure": {"cell": {"a": 10.207, "c": 3.534}, "sites": [["Sr", "2c", "1/3", "2/3", 0], ["Sr", "3f", 0.3019, 0, 0], ["Pb", "3g", 0.662, 0, 0.5], ["Zn", "1a", 0, 0, 0], ["O", "3f", 0.5358, 0, 0], ["O", "3f", 0.8183, 0, 0], ["O", "6k", 0.2057, 0.4432, 0.5]], "relaxed_in": "r²SCAN", "starting_structure": "a calculated one from the Alexandria database"}, "values": {"mean_charges_e": {"Sr": 1.6, "Pb": 2.06, "Zn": 1.13, "O": -1.28}, "mean_basin_volumes_Å3": {"Sr": 16.4, "Pb": 14.6, "Zn": 14.0, "O": 14.9}}, "ground_state": {"method": "r²SCAN", "program": "our DFT code", "energy_above_hull_meV_per_atom": 6, "magnetic_order": "none"}, "run_times": {"this_property": ["Our DFT code, r²SCAN single point with Bader charges (21 atoms, 176 k-points): 64 s on 4 vCPUs (Intel Xeon)."]}}